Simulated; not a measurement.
{"formula": "Pd6ZnSb", "space_group": "P4/mmm", "property": "plasma frequency and Fermi velocity", "method": {"name": "r²SCAN", "program": "The DFT code and BoltzTraP2 26.3.1", "known_error": "In our tests on 28 metals, its plasma frequencies missed the measured ones by 13% in the median and were mostly too high, most of all in the magnets Fe and FeSn, at 1.7 and 2.6 times the measured."}, "notes": ["BoltzTraP2 interpolated the bands from 415 irreducible k-points. The sums over the Fermi surface are at 300 K, without spin–orbit coupling. The plasma frequency is Drude's, unscreened. All electrons are taken to have one mean free path λ, which isn't calculated. Correlations that make electrons heavier are left out."], "structure": {"cell": {"a": 5.552, "c": 3.988}, "sites": [["Pd", "2e", 0, 0.5, 0.5], ["Pd", "4j", 0.2459, 0.2459, 0], ["Zn", "1b", 0, 0, 0.5], ["Sb", "1d", 0.5, 0.5, 0.5]], "relaxed_in": "r²SCAN", "starting_structure": "a calculated one from the Alexandria database"}, "values": {"plasma_frequency_eV": 3.78, "rms_fermi_velocity_1e5_m_per_s": 3.57, "resistivity_times_mean_free_path_1e-16_ohm_m2": 14.3, "lowest_plasma_frequency_eV": 3.58, "highest_plasma_frequency_eV": 3.88, "resistivity_times_mean_free_path_along_best_axis_1e-16_ohm_m2": 13.6, "resistivity_times_mean_free_path_along_worst_axis_1e-16_ohm_m2": 16.0}, "ground_state": {"method": "r²SCAN", "program": "dft", "energy_above_hull_meV_per_atom": 32, "magnetic_order": "none"}, "notes_on_the_results": {"notes": ["The plasma frequency is 3.88 eV in the ab plane and 3.58 along c, with a root mean square of 3.78. On their own k-mesh, these sums have 0.66 states per eV and atom at the Fermi level.", "The resistivity times λ is 13.6 × 10⁻¹⁶ Ω m² in the ab plane and 16.0 along c, with a harmonic mean of 14.3."]}, "run_times": {"this_property": ["r²SCAN single point with band energies, 2 runs (8 atoms, 350 k-points): 15 s (bands at 70 k-points) and 27 s (bands at 168 k-points) on 4 vCPUs.", "r²SCAN single point with band energies, 3 runs (8 atoms, 350 k-points): from 11 s (bands at 415 k-points) to 18 s (bands at 320 k-points) on 16 vCPUs (AMD EPYC), summing to 42 s.", "BoltzTraP2, band interpolation and Boltzmann transport, 3 runs (8 atoms, 8 bands): from 5 s (70 irreducible k-points) to 6 s (415 irreducible k-points) on 4 vCPUs (AMD EPYC), summing to 16 s.", "Together these used 15 vCPU-minutes."]}}